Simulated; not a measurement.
{"formula": "AgP3Se6", "space_group": "C2", "property": "refractive index and optical absorption", "method": {"name": "r²SCAN+rVV10 by independent particles, moved to HSE06's gap, without excitons, local fields, phonons or spin–orbit coupling", "program": "dft", "known_error": "In our tests on 54 crystals with direct gaps over 1.2 eV, it missed the refractive index measured below the gap by 3% on average, while Abbe numbers were about a quarter too high, and absorption near the edge was often only half the measured."}, "notes": ["Local fields would lower the index and the absorption most for light polarised perpendicular to its layers. In our tests on four layered semiconductors, that index less the one within the layers was 0.2 to 0.6 too high, so a large birefringence may be half the real one, and a small one many times too small or of the wrong sign.", "The onsets share the error of HSE06's gap. In our tests on 80 compounds of Cu or Ag, HSE06 missed the measured gap by 0.35 eV on average, and was usually too narrow.", "Coordinates of k are in the reciprocal axes of the conventional cell.", "The remaining notes are on the crystal's structure and ground state.", "r²SCAN+rVV10 puts Cu's and Ag's filled d levels too high, so such a compound's gap is typically 0.6 to 1.1 eV too narrow, and can close."], "caution": "Some of these results are doubtful; see the notes after them.", "values": {"refractive_index_at_long_wavelengths": 3.23, "electronic_permittivity": 10.4, "refractive_index_at_589_nm": 4.24, "refractive_index_at_589_nm_by_polarisation": {"nearly perpendicular to the ab plane": 3.49, "along b": 4.42, "at 3° from a": 4.72}, "birefringence_at_long_wavelengths": 0.571, "birefringence_at_589_nm": 1.228, "abbe_number": null, "onset_of_direct_absorption_at_1_per_μm_eV": 1.93, "onset_above_band_gap_eV": 0.5, "onset_of_direct_absorption_at_10_per_μm_eV": 2.22, "direct_absorption_at_589_nm_per_μm": 4.5, "efficiency_of_an_ideal_solar_cell_0.5_μm_thick_by_direct_absorption_percent": 17.2}, "structure": {"cell": {"a": 6.254, "b": 11.385, "c": 6.98, "beta": 105.9}, "sites": [["Ag", "2a", 0, 0, 0], ["P", "2a", 0, 0.3367, 0], ["P", "4c", 0.0501, 0.6828, 0.1655], ["Se", "4c", 0.2197, 0.5225, 0.2793], ["Se", "4c", 0.2402, 0.341, 0.747], ["Se", "4c", 0.224, 0.1976, 0.2397]], "relaxed_in": "r²SCAN+rVV10", "starting_structure": "a calculated one, made by putting other elements into a structure from the Materials Project or the Crystallography Open Database and relaxing it with the learned potential PET-OMat"}, "ground_state": {"method": "r²SCAN+rVV10", "program": "dft", "energy_above_hull_meV_per_atom": 13, "magnetic_order": "none"}, "notes_on_the_results": {"notes": ["Every transition is moved up by 0.48 eV, which makes the least direct gap 1.82 eV, as in HSE06. The band gap in HSE06 is 1.43 eV, and without phonons nothing is absorbed between the two.", "The transition across r²SCAN+rVV10's least direct gap, at a point near k = (0.41, 1, −0.33), is weak: its Kane energy 2|p|²/m is 0.18 eV, as a mean over polarisations. The first transition at that point whose mean Kane energy is 1 eV or more lies 1.39 eV higher.", "The polarisations' onsets lie close together: their spread, from where one reaches 1 per μm to where all do, is 0.06 eV.", "Up to 9 eV, the mean ε₂, smoothed, has a peak of 16 at 2.9 eV.", "Light of 589 nm lies above the direct gap, so the index there is the real part of a complex one, which we haven't tested and which can change fast with the wavelength. The mean index rises by 0.6045 from 656 to 486 nm, for an Abbe number of 5.4, which doesn't count, since the crystal absorbs at or near those wavelengths.", "Sunlight (AM1.5G) offers 31.8 mA/cm² above the band gap of 1.43 eV, of which a film 500 nm thick on a mirror, with no reflection at its front, absorbs 16.8 by direct transitions. With only the radiative loss of a perfect absorber with that gap, a film's efficiency would be 17.2%. With so indirect a gap a real film also absorbs with a phonon's help, as silicon does, and could be far more efficient.", "The remaining notes are on the crystal's structure and ground state.", "The crystal's relaxation moved far from the starting structure."]}, "run_times": {"this_property": ["HSE06 single point with band energies (10 atoms, 80 k-points, bands at 4 k-points): 58 s on 16 vCPUs (AMD EPYC).", "r²SCAN+rVV10 single point with independent-particle optics, 2 runs (10 atoms, 80 k-points): 41 s (1 k-point for the optics, 16 empty bands) and 8.0 min (45 empty bands) on 4 vCPUs (AMD EPYC).", "Together these used 50 vCPU-minutes."]}}